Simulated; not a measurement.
{"formula": "CaCu2O4", "space_group": "I4_1/a", "property": "barrier to an ion's migration", "of": {"ion": "O", "charge": -2, "mechanism": "vacancy", "path": "the easiest that leads in all three directions"}, "method": {"name": "r²SCAN in a supercell, on paths from nudged elastic bands in the learned potential PET-MAD", "program": "The DFT code, with UPET 0.3.1 and ASE 3.30 for the paths", "known_error": "For doubly charged ions in crystals without moments we have compared only four barriers with measurements, which plain r²SCAN missed by 0.1 to 0.3 eV, three of them too low."}, "notes": ["The barrier is the least energy, above the lowest form of one isolated vacancy, at which the hops that were found join into one network in three directions. The energy to make the vacancy, its binding to other defects, and zero-point motion are left out.", "The supercell has 56 atoms and repeats every 8.1 Å, with the crystal's lattice held. The vacancy is made by removing O²⁻, against a uniform background charge, so no polaron goes with it.", "The potential's own figures and the size corrections come from structures that the learned potential PET-MAD relaxed and DFT didn't. The potential was trained on r²SCAN, and has no notion of charge.", "Each energy has its own size correction, for the strain between the defect and its periodic copies, which the potential finds in a cell of 224 atoms.", "The search follows a limited number of forms and hops, and can miss a lower path.", "Fixed settings of the search for hops, unless a run says otherwise: BFGS relaxes the defect's forms to 0.015 eV/Å or for 150 steps, whichever comes first. Each hop is first relaxed halfway along, in up to 5 of the roomiest ways past the atoms in between. Only hops that may bear on a barrier, and a few more, get a band, by one of those ways. Another way gets one only if its middle lies below that band's top, so a lower way can be missed. A band starts with 5 to 9 images between its ends, and has springs of 1 eV/Å² and the improved tangent. FIRE moves it to 0.3 eV/Å or for 25 steps, and then, with its top image climbing and looser limits for the others, to 0.04 eV/Å or for 80 steps. A band that passes a resting place is split there. A top image that hasn't settled is then moved on its own, by BFGS. A hop is given up if its ends relax to other places, if over 0.12 eV/Å is left on its top image, or if an atom jumps over 2.2 Å between images. In a larger cell BFGS relaxes each form and saddle to 0.01 eV/Å or for 110 steps, with a saddle kept from moving along its unstable mode, or along its band if none is found. It counts as lost there if its fastest atom's distance to one of its 4 nearest neighbours changes by over 0.3 Å. Any band still running 120 minutes into the search is stopped, and so is any relaxation at 180 minutes.", "Fixed settings of the denser bands in PET-MAD: up to 12 hops that still have no saddle, and may decide the easiest path or the barrier that was asked for, get such bands from two starts, and keep the lower. Those have 7 to 35 images between their ends, whatever number the run has set, and springs of 5 eV/Å². FIRE moves them whole for up to 250 steps, and only then do their top images climb, by BFGS. They are given up 220 minutes into the search, and in this potential the search's other two limits on time are 180 minutes longer than usual.", "Fixed settings of DFT's correction of a hop: it takes up to 10 quasi-Newton steps, which start from the potential's force constants and move no atom over 0.2 Å. They end once the next is predicted to change the energy by under 0.02 eV, or 0.06 after the last that is allowed, and that change is added. A saddle whose first forces reach 0.15 eV/Å (rms) is also tested by a step off it, if any step is left.", "The remaining notes are on the crystal's structure and ground state.", "In our tests on oxides and fluorides of Cu or Ag that is beyond divalent, the gap in r²SCAN was typically 45 to 65% narrower than HSE06's, which may itself be too wide."], "caution": "The crystal's structure or ground state is in some doubt; see the notes after the results.", "structure": {"origin_choice": 2, "cell": {"a": 5.706, "c": 9.391}, "sites": [["Ca", "4a", 0, 0.25, 0.125], ["Cu", "8d", 0, 0, 0.5], ["O", "16f", 0.1423, 0.0246, 0.3257]], "relaxed_in": "r²SCAN", "starting_structure": "a calculated one from the Materials Project"}, "values": {"barrier_in_all_three_directions_eV": 1.43, "hops_calculated_in_DFT": [{"between": "two O sites", "length_Å": 2.51, "saddle_above_the_lowest_form_eV": 1.43}], "neighbours_of_the_moving_ion": {"at_the_limiting_saddle": "1 Cu at 1.71 Å and 2 Ca at 2.22 to 2.44 Å", "nearest_other_atom_there": "O at 2.58 Å", "nearest_Cu_there_had_they_not_moved": "1.61 Å", "nearest_Cu_when_it_is_on_its_lattice_site": "2 at 1.83 Å"}, "size_correction_in_the_barrier_eV": -0.01, "by_the_learned_potential_alone": {"barrier_in_all_three_directions_eV": 1.37, "energies_along_the_limiting_hop_without_size_correction_eV": [0.0, 0.06, 0.38, 0.81, 1.38, 0.36, 0.02], "limiting_hop_bows_by_Å": 0.5}}, "ground_state": {"method": "r²SCAN", "program": "dft", "energy_above_hull_meV_per_atom": 0, "magnetic_order": "none"}, "notes_on_the_results": {"notes": ["The path also needs 1 other kind of hop, with a lower saddle, which this calculation left to the potential.", "On the potential's vacancy and saddle, r²SCAN found forces of 0.20 eV/Å (rms). Relaxing them in r²SCAN moved atoms by up to 0.09 Å. That took 1 step for the vacancy and 2 steps for the saddle.", "Of 9 candidate hops, the potential has a finished band for 6. With no correction for the cell's size, it has the limiting hop's top at 1.38 eV. The lowest hops that this calculation left to the potential are one of 2.66 Å, with its top at 0.77 eV; one of 3.04 Å in the ab plane, at 1.26 eV; one of 3.19 Å in the bc plane, at 2.20 eV. Those with no finished band include one of 3.18 Å, whose roughly relaxed middle lies at 3.20 eV.", "The easiest path, which crosses the crystal in the ab plane, takes 1.36 eV, by a calculation that rests partly on structures which only the potential relaxed.", "In the supercell the potential has 1.27 eV for the saddle that limits its own easiest path, and on the same structures, with no atom moved, a second potential, PET-OMat, has 1.09 eV.", "The remaining notes are on the crystal's structure and ground state.", "Learned potentials relaxed some other structures of this formula and put them higher, and DFT didn't calculate them, so one may still be lower."]}, "run_times": {"this_property": ["The learned potential PET-MAD, relaxations and nudged elastic bands for a vacancy's hops, then single points of the smaller cell in PET-OMat (55 atoms, at least 6 paths, minima and saddles relaxed again with 223 atoms): 11 min on 16 vCPUs (Intel Xeon).", "The learned potential PET-MAD, finite-difference Hessian to precondition DFT's steps, 2 runs (55 atoms): 32 s each on 4 vCPUs (Intel Xeon).", "r²SCAN single point, 6 runs (55 atoms, 8 k-points, charged cell): 30 to 37 s each on 4 vCPUs (AMD EPYC), summing to 3.5 min.", "Together these used 3.3 vCPU-hours."]}}